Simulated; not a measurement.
{"title": "First ligand exchange, on α-cristobalite SiO₂(101) with 4.9 single silanols per nm²: PO(OMe)₃ binds at O–H and loses OMe as MeOH", "sort": "first ligand exchange", "process": "Steps of this sort occur in a precursor's half-cycle of atomic layer deposition. These molecules and this surface are one of many combinations that were calculated for comparison, and need not be a working process.", "equation": "O–H* + PO(OMe)₃ → O–PO(OMe)₂* + MeOH", "notation": "A star marks what is bound to the surface. OMe is methoxo.", "surface": "α-cristobalite SiO₂(101) with 4.9 single silanols per nm²", "molecules": ["PO(OMe)₃, trimethyl phosphate", "MeOH, methanol"], "series": [{"series": "on several surfaces: PO(OMe)₃ binds at X–H and loses OMe as MeOH", "what_changes": "the surface", "here": "α-cristobalite SiO₂(101) with 4.9 single silanols per nm²"}, {"series": "on α-cristobalite SiO₂(101) with 4.9 single silanols per nm²: POL₃ binds at O–H and loses L as HL", "what_changes": "the ligand L", "here": "OMe"}, {"series": "on α-cristobalite SiO₂(101) with 4.9 single silanols per nm²: a precursor of P binds at O–H and loses OMe as MeOH", "what_changes": "the rest of the precursor", "here": "PO(OMe)₃"}], "method": {"slab": "The slab was cut from the bulk crystal, with two sheets of tetrahedra. Its lowest layers are held at the bulk's places, and their cut bonds are capped with H. Its top was annealed with the learned potential PET-MAD-S 1.6, and r²SCAN+rVV10 then chose among several forms. The cell has r²SCAN+rVV10's own lattice constants. For this record DFT relaxed all but the 40 held atoms of the slab's 112 (Si₃₂H₁₆O₆₄), in a periodic cell of 12.86 by 12.86 Å at 99° (1.63 nm²) that is 27.5 Å high.", "dft": "Plane-wave PAW DFT in our DFT code, with a cutoff of 540 eV (around which the plane waves fade out), the Γ point alone, Gaussian smearing of 0.01 eV and a dipole correction. Each gas is one molecule in a box, at the same cutoff. Structures were converged on r²SCAN+rVV10's own forces, to 0.03 eV/Å unless a doubt says otherwise, by our optimiser, in which a learned potential only chooses the next point. Each energy is then a single point with a search for lower electronic states, magnetic ones included. The values in HSE06-D3(BJ), rev-vdW-DF2, RPBE and ωB97M-V are such single points on r²SCAN+rVV10's structures, and not those methods' own minima or saddles. RPBE has no dispersion term, so can put a state that dispersion binds, as it does a large adsorbed molecule, far too high.", "search": "Paths were searched with the potential PET-MAD (PET-MAD-S 1.6, learned from r²SCAN without spin), with D3(BJ) added. From 8 choices of reacting atoms it relaxed 224 poses with the bonds half made, tried to climb from 32 of them to saddles, and drove the bonds from 20 other starts, and found 48 paths, repeats included. The choices were of these sorts: at an OH bonded to one Si, with that group's own hydrogen; at an OH bonded to one Si, whose proton is passed on by an OH bonded to one Si. A second learned potential made 192 further searches for saddles and relaxed 200 poses of the adsorbed gas. The path that is given began as the second potential's proposal. 10 of the lowest paths were then tried in DFT. The record gives one that runs downhill from the gas if there is one, and otherwise the lowest, preferring those without side reactions. Each saddle has a negative curvature in DFT, and was followed down on both sides. A lower path, or another reaction altogether, may exist. Any barrier between the gas and the path's start wasn't searched for in DFT.", "clusters": "A value “on a cluster” is the slab's in ωB97M-V, plus the named method's less ωB97M-V's on C3H13O5PSi, which is cut from each structure around the reacting atoms, with H on its 3 cut bonds. A gas is its own cluster. Those runs are our DFT code's, all-electron and scalar-relativistic, with the functionals in x2c-TZVPPall with added diffuse functions, and with no counterpoise correction. CCSD(T) is on restricted Hartree–Fock orbitals, with a frozen core and frozen natural orbitals, in x2c-TZVPPall, and MP2 adds the step to x2c-QZVPPall with diffuse functions, without extrapolating. Whatever the cluster leaves out, such as most of a molecule's binding by dispersion, stays the hybrid's. As a test of the cut, the change from r²SCAN+rVV10 to ωB97M-V in the barrier differs by 0.02 eV between cluster and slab, or 1% of that value.", "zero_point_terms": "They are harmonic, from the vibrations of 20 atoms at and around the reacting bonds, with all the others held. Each is for r²SCAN+rVV10's own states, and needn't suit a method whose value is between others.", "warnings": "The optimiser's points go through the program's interface for dynamics, which can warn of a trajectory's energy whenever the search jumps to an unrelated structure. A real change of electronic state at a given structure shows against its single point, and is then listed as a doubt."}, "known_errors": ["This sort of step missed our check against measurements. Against 4 measured apparent activation energies, of silanes with silica's OH and of water with Al–CH₃, with zero-point terms added, r²SCAN+rVV10 was off by 0.27 eV on average (31% of their mean size), and too low in 2. On the same structures the error was 0.26 eV (30%) in HSE06-D3(BJ), 0.28 eV (33%) in rev-vdW-DF2, 0.48 eV (56%) in RPBE. Of 5 differences over 0.3 eV between those cases, r²SCAN+rVV10 had the right sign in 3, and was off by 0.45 eV (55%) on average. One reference was measured in supercritical CO₂, and one is our slope through two measured rates. No barrier of a metal precursor, or on a nitride, was checked. As a rough test of energies, one molecule's ligand exchanges in r²SCAN+rVV10 released this share of a whole cycle's measured heat, which includes the film's condensation: 72% for Al₂O₃.", "In 97 random steps of this kind, searched with one potential, a second search with twice the tries found a path more than 0.1 eV lower, or one with no barrier, in 16, where barriers averaged 0.9 eV. Three slower ones hadn't ended, and neither search can find a mechanism that wasn't among its routes.", "On our structures, mostly of non-metals, VASP's single points repeated 133 of r²SCAN+rVV10's barriers to 0.008 eV on average (1% of their mean size), and 159 reaction energies to 0.012 eV (1%). A finer k-mesh moved such values by under 0.01 eV on average (under 1%), and by 0.17 eV at most.", "Energies are electronic ones, extrapolated to no smearing, with no zero-point, thermal or entropy terms and no spin–orbit coupling. They hold for this slab and coverage, and the slab's size wasn't varied for this case."], "reacting_bonds": {"site_and_mechanism": "at an OH bonded to one Si, with that group's own hydrogen", "bonds_to_form": ["H109–O116", "P113–O105"], "bonds_to_break": ["O105–H109", "P113–O116"]}, "outcome": "One saddle was found on the path.", "values": [{"quantity": "barrier", "definition": "The energy of the saddle less that of the adsorbed complex. The path itself starts 0.11 eV above the latter, and no barrier between those two was calculated.", "eV": {"r²SCAN+rVV10": 1.9, "CCSD(T) on a cluster": 2.08, "HSE06-D3(BJ)": 2.0, "rev-vdW-DF2": 1.82, "RPBE": 2.07, "ωB97M-V": 2.01}, "agreement": "The slab's 4 methods with dispersion span 0.19 eV, or 10% of r²SCAN+rVV10's value.", "zero_point_term_to_add_eV": {"r²SCAN+rVV10": -0.04}}, {"quantity": "saddle's energy from the gas", "definition": "The energy of the saddle less that of the reactants apart. It's negative where the saddle lies below the gas's level.", "eV": {"r²SCAN+rVV10": 0.73, "CCSD(T) on a cluster": 0.89, "HSE06-D3(BJ)": 0.77, "rev-vdW-DF2": 0.75, "RPBE": 1.85, "ωB97M-V": 0.82}, "agreement": "The slab's 4 methods with dispersion agree on the sign, and span 0.09 eV, or 12% of r²SCAN+rVV10's value. RPBE, without dispersion, has the same sign as r²SCAN+rVV10.", "zero_point_term_to_add_eV": {"r²SCAN+rVV10": 0.02}}, {"quantity": "reverse barrier", "definition": "The energy of the saddle less that of the path's end.", "eV": {"r²SCAN+rVV10": 1.82, "CCSD(T) on a cluster": 2.0, "HSE06-D3(BJ)": 1.92, "rev-vdW-DF2": 1.67, "RPBE": 1.76, "ωB97M-V": 1.94}, "agreement": "The slab's 4 methods with dispersion span 0.27 eV, or 15% of r²SCAN+rVV10's value.", "zero_point_term_to_add_eV": {"r²SCAN+rVV10": -0.04}}, {"quantity": "adsorption energy", "definition": "The energy of the adsorbed complex less that of the reactants apart. It's negative where the gas binds, before it reacts. Only places near the reacting sites were searched.", "eV": {"r²SCAN+rVV10": -1.17, "CCSD(T) on a cluster": -1.19, "HSE06-D3(BJ)": -1.23, "rev-vdW-DF2": -1.07, "RPBE": -0.22, "ωB97M-V": -1.19}, "agreement": "The slab's 4 methods with dispersion agree on the sign, and span 0.16 eV, or 14% of r²SCAN+rVV10's value. RPBE, without dispersion, has the same sign as r²SCAN+rVV10.", "zero_point_term_to_add_eV": {"r²SCAN+rVV10": 0.06}}, {"quantity": "reaction energy", "definition": "The energy of the products apart less that of the reactants apart. It's negative where the step releases energy. The surface after was relaxed from this path's end, and may not be in its lowest form.", "eV": {"r²SCAN+rVV10": -0.64, "CCSD(T) on a cluster": -0.66, "HSE06-D3(BJ)": -0.76, "rev-vdW-DF2": -0.55, "RPBE": -0.12, "ωB97M-V": -0.66}, "agreement": "The slab's 4 methods with dispersion agree on the sign, and span 0.21 eV, or 33% of r²SCAN+rVV10's value. RPBE, without dispersion, has the same sign as r²SCAN+rVV10.", "zero_point_term_to_add_eV": {"r²SCAN+rVV10": 0.01}}, {"quantity": "reaction energy to the lowest product found", "definition": "The same equation's energy, to the lowest product of a separate search over sites and conformers, which a learned potential proposed and DFT relaxed. No path to that product was calculated. This case's series take this value. Its route or site, before it relaxed: at an OH bonded to one Si, whose proton is passed on by an OH bonded to one Si. In it O97 is bonded to H109 and Si73; O105 is bonded to P113 and Si81; H109 is bonded to O97; P113 is bonded to O114, O126, O116 and O105.", "eV": {"r²SCAN+rVV10": -0.72, "HSE06-D3(BJ)": -0.85, "rev-vdW-DF2": -0.63, "RPBE": -0.13, "ωB97M-V": -0.74}, "agreement": "The slab's 4 methods with dispersion agree on the sign, and span 0.22 eV, or 31% of r²SCAN+rVV10's value. RPBE, without dispersion, has the same sign as r²SCAN+rVV10."}, {"quantity": "reaction energy before anything leaves", "definition": "The energy of the path's end less that of the reactants apart.", "eV": {"r²SCAN+rVV10": -1.1, "CCSD(T) on a cluster": -1.11, "HSE06-D3(BJ)": -1.15, "rev-vdW-DF2": -0.92, "RPBE": 0.09, "ωB97M-V": -1.12}, "agreement": "The slab's 4 methods with dispersion agree on the sign, and span 0.23 eV, or 21% of r²SCAN+rVV10's value. RPBE, without dispersion, has the opposite sign to r²SCAN+rVV10.", "zero_point_term_to_add_eV": {"r²SCAN+rVV10": 0.06}}, {"quantity": "desorption energy of what leaves", "definition": "The energy of the products apart less that of the path's end. It includes the surface's relaxation afterwards, and no barrier to it was searched for.", "eV": {"r²SCAN+rVV10": 0.46, "CCSD(T) on a cluster": 0.45, "HSE06-D3(BJ)": 0.39, "rev-vdW-DF2": 0.37, "RPBE": -0.21, "ωB97M-V": 0.46}, "agreement": "The slab's 4 methods with dispersion agree on the sign, and span 0.09 eV, or 20% of r²SCAN+rVV10's value. RPBE, without dispersion, has the opposite sign to r²SCAN+rVV10.", "zero_point_term_to_add_eV": {"r²SCAN+rVV10": -0.05}}], "rate_constants": {"about": "log₁₀ of rates in s⁻¹ over one saddle at one site, by harmonic transition-state theory. Each takes its method's energies, and r²SCAN+rVV10's quantum vibrations of the atoms that the zero-point terms cover, with those under 50 cm⁻¹ raised to that. The spread is that of the methods with dispersion. It isn't the whole error, since tunnelling, other paths, anharmonic motion and the other atoms' entropy are left out. None is given where a barrier is too low for the theory, or from a molecule that the method binds by under 3kT. They haven't been checked against measurements, and aren't rates of growth or etching.", "tables": [{"of": "From the gas over the saddle. It's for a free site and an ideal gas at 1 Torr, and holds while adsorbed molecules mostly desorb again. None is given where they would mostly fill the site.", "rates": [{"celsius": 200, "log10_per_second": {"r²SCAN+rVV10": -9.8, "CCSD(T) on a cluster": -11.5, "HSE06-D3(BJ)": -10.2, "rev-vdW-DF2": -10.0, "RPBE": -21.7, "ωB97M-V": -10.8}, "spread_in_decades": 1.7}, {"celsius": 300, "log10_per_second": {"r²SCAN+rVV10": -8.3, "CCSD(T) on a cluster": -9.8, "HSE06-D3(BJ)": -8.7, "rev-vdW-DF2": -8.5, "RPBE": -18.2, "ωB97M-V": -9.2}, "spread_in_decades": 1.5}, {"celsius": 400, "log10_per_second": {"r²SCAN+rVV10": -7.3, "CCSD(T) on a cluster": -8.5, "HSE06-D3(BJ)": -7.6, "rev-vdW-DF2": -7.5, "RPBE": -15.7, "ωB97M-V": -8.0}, "spread_in_decades": 1.2}]}, {"of": "From the adsorbed complex over the saddle. The molecule can desorb instead, so this doesn't rank gases by how readily they react.", "rates": [{"celsius": 100, "log10_per_second": {"r²SCAN+rVV10": -13.4, "CCSD(T) on a cluster": -15.8, "HSE06-D3(BJ)": -14.7, "rev-vdW-DF2": -12.3, "RPBE": -15.7, "ωB97M-V": -14.9}, "spread_in_decades": 3.5}, {"celsius": 200, "log10_per_second": {"r²SCAN+rVV10": -8.2, "CCSD(T) on a cluster": -10.1, "HSE06-D3(BJ)": -9.2, "rev-vdW-DF2": -7.3, "RPBE": -10.0, "ωB97M-V": -9.3}, "spread_in_decades": 2.8}, {"celsius": 300, "log10_per_second": {"r²SCAN+rVV10": -4.7, "CCSD(T) on a cluster": -6.3, "HSE06-D3(BJ)": -5.6, "rev-vdW-DF2": -4.0, "RPBE": -6.2, "ωB97M-V": -5.7}, "spread_in_decades": 2.3}, {"celsius": 400, "log10_per_second": {"r²SCAN+rVV10": -2.3, "CCSD(T) on a cluster": -3.7, "HSE06-D3(BJ)": -3.1, "rev-vdW-DF2": -1.7, "RPBE": null, "ωB97M-V": -3.2}, "spread_in_decades": 2.0}]}, {"of": "Backwards from the path's end over the saddle. The molecule can desorb instead, so this doesn't rank gases by how readily they react.", "rates": [{"celsius": 100, "log10_per_second": {"r²SCAN+rVV10": -12.8, "CCSD(T) on a cluster": -15.2, "HSE06-D3(BJ)": -14.1, "rev-vdW-DF2": -10.8, "RPBE": null, "ωB97M-V": -14.4}, "spread_in_decades": 4.4}, {"celsius": 200, "log10_per_second": {"r²SCAN+rVV10": -7.8, "CCSD(T) on a cluster": -9.7, "HSE06-D3(BJ)": -8.8, "rev-vdW-DF2": -6.2, "RPBE": null, "ωB97M-V": -9.1}, "spread_in_decades": 3.5}, {"celsius": 300, "log10_per_second": {"r²SCAN+rVV10": -4.6, "CCSD(T) on a cluster": -6.1, "HSE06-D3(BJ)": -5.4, "rev-vdW-DF2": -3.2, "RPBE": null, "ωB97M-V": -5.6}, "spread_in_decades": 2.9}, {"celsius": 400, "log10_per_second": {"r²SCAN+rVV10": -2.3, "CCSD(T) on a cluster": -3.6, "HSE06-D3(BJ)": -3.0, "rev-vdW-DF2": -1.1, "RPBE": null, "ωB97M-V": -3.1}, "spread_in_decades": 2.5}]}]}, "states": {"about": "All of these are r²SCAN+rVV10's, unless a key names another method. An atom's number is its place in the cell, and a bonded neighbour is any atom within about 1.3 times the sum of the covalent radii, which at a saddle can be a mere contact. Energies count from the surface before the step, with any arriving gas far away. An imaginary wavenumber is from DFT's curvature along a direction that the optimiser's model gave, so its size is a lower limit. Stiff vibrations are the harmonic ones above 1300 cm⁻¹, of the atoms around the reacting bonds alone. A slab's gap and edges are those of the whole thin slab at its k-points, surface states and underside included, so they aren't the material's own. Where a molecule has no bound empty level, its LUMO is a state of its box. The dipole is the whole cell's, and is positive where its positive end is on top.", "in_order": [{"state": "the surface before the step", "is": "a minimum", "lengths_Å": {"O105–H109": 0.96}, "stiff_vibrations_per_cm": [3799], "bonded_neighbours_Å": {"O105": "H109 0.96, Si81 1.63", "H109": "O105 0.96"}, "bader_charges_e": {"O105": -1.45, "H109": 0.62}, "gap_eV": {"r²SCAN+rVV10": 6.72, "HSE06-D3(BJ)": 7.77}, "band_edges_from_the_vacuum_eV": {"r²SCAN+rVV10": {"highest_filled": -8.31, "lowest_empty": -1.59}, "HSE06-D3(BJ)": {"highest_filled": -9.17, "lowest_empty": -1.4}}, "dipole_e_Å": -0.08}, {"state": "the arriving gas", "is": "a molecule of PC₃H₉O₄", "lengths_Å": {"P113–O116": 1.58}, "bonded_neighbours_Å": {"P113": "O114 1.46, O116 1.58, O121 1.58, O126 1.58", "O116": "C115 1.44, P113 1.58"}, "bader_charges_e": {"P113": 3.85, "O116": -1.38}, "homo_lumo_gap_eV": {"r²SCAN+rVV10": 6.97, "HSE06-D3(BJ)": 7.56}}, {"state": "the adsorbed complex", "is": "a minimum off the path, the lowest that was found with the gas whole, which may lie at another site", "energy_eV": -1.17, "lengths_Å": {"P113–O116": 1.57, "O114–H104": 1.67, "O121–H102": 1.85}, "bonded_neighbours_Å": {"H102": "O98 0.97", "H104": "O100 0.98", "P113": "O114 1.48, O126 1.57, O116 1.57, O121 1.57", "O114": "P113 1.48", "O116": "C115 1.44, P113 1.57", "O121": "C120 1.46, P113 1.57"}, "bader_charges_e": {"H102": 0.64, "H104": 0.66, "P113": 3.88, "O114": -1.53, "O116": -1.38, "O121": -1.39, "sum over the atoms from the gas": 0.06}, "gap_eV": {"r²SCAN+rVV10": 6.56, "HSE06-D3(BJ)": 7.57}, "dipole_e_Å": 0.74}, {"state": "the path's start", "is": "a minimum", "energy_eV": -1.06, "lengths_Å": {"H109–O116": 3.41, "P113–O105": 3.52, "O105–H109": 0.96, "P113–O116": 1.56}}, {"state": "the saddle", "is": "a saddle", "energy_eV": 0.73, "lengths_Å": {"H109–O116": 1.05, "P113–O105": 2.02, "O105–H109": 1.44, "P113–O116": 1.73}, "angles_deg": {"O105–H109–O116": 120, "P113–O116–H109": 95, "H109–O105–P113": 73, "O116–P113–O105": 70}, "imaginary_wavenumber_per_cm": 426, "bonded_neighbours_Å": {"O105": "Si81 1.61, P113 2.02", "H109": "O116 1.05", "P113": "O114 1.49, O126 1.57, O121 1.61, O116 1.73, O105 2.02", "O116": "H109 1.05, C115 1.47, P113 1.73"}, "bader_charges_e": {"O105": -1.52, "H109": 0.68, "P113": 3.76, "O116": -1.31}, "gap_eV": {"r²SCAN+rVV10": 6.1, "HSE06-D3(BJ)": 7.12}, "dipole_e_Å": 0.55}, {"state": "the path's end", "is": "a minimum", "energy_eV": -1.1, "lengths_Å": {"H109–O116": 0.97, "P113–O105": 1.57, "O105–H109": 3.0, "P113–O116": 3.17}, "bonded_neighbours_Å": {"O105": "P113 1.57, Si81 1.64", "H109": "O116 0.97", "P113": "O114 1.48, O121 1.55, O105 1.57, O126 1.57", "O116": "H109 0.97, C115 1.42"}, "bader_charges_e": {"O105": -1.63, "H109": 0.6, "P113": 3.89, "O116": -1.16}, "gap_eV": {"r²SCAN+rVV10": 4.98, "HSE06-D3(BJ)": 6.08}, "dipole_e_Å": 0.23}, {"state": "the surface after the step", "is": "a minimum", "lengths_Å": {"P113–O105": 1.56}, "bonded_neighbours_Å": {"O105": "P113 1.56, Si81 1.65", "P113": "O114 1.48, O121 1.56, O105 1.56, O126 1.57"}, "bader_charges_e": {"O105": -1.63, "P113": 3.89}, "gap_eV": {"r²SCAN+rVV10": 6.52, "HSE06-D3(BJ)": 7.59}, "band_edges_from_the_vacuum_eV": {"r²SCAN+rVV10": {"highest_filled": -7.51, "lowest_empty": -1.0}, "HSE06-D3(BJ)": {"highest_filled": -8.43, "lowest_empty": -0.83}}, "dipole_e_Å": 0.41}, {"state": "the leaving gas", "is": "a molecule of CH₄O", "lengths_Å": {"H109–O116": 0.96}, "stiff_vibrations_per_cm": [1376, 1475, 1495, 1508, 2989, 3037, 3113, 3832], "bonded_neighbours_Å": {"H109": "O116 0.96", "O116": "H109 0.96, C115 1.42"}, "bader_charges_e": {"H109": 0.56, "O116": -1.11}, "homo_lumo_gap_eV": {"r²SCAN+rVV10": 6.43, "HSE06-D3(BJ)": 7.07}}]}, "structures": {"about": "Positions in Å of the reacting groups and the atoms that hold them, with the vacuum along +z. The slab is periodic in its plane, so two bonded atoms may be printed a cell apart. The minima and saddles are r²SCAN+rVV10's.", "the path's start": "Si81 5.08 12.27 12.74; O105 4.92 11.52 14.17; H109 4.93 10.55 14.15; P113 3.10 13.27 16.62; O114 2.35 13.07 15.36; C115 3.49 10.71 16.91; O116 3.98 12.06 17.06; H117 2.77 10.49 17.70; H118 3.03 10.58 15.93; H119 4.36 10.06 17.00; C120 1.15 14.53 17.77; O121 2.19 13.55 17.87; H122 0.64 14.54 18.72; H123 0.45 14.27 16.97; H124 1.58 15.52 17.57; C125 4.96 14.69 15.47; O126 4.07 14.49 16.60; H127 5.46 15.64 15.65; H128 5.67 13.88 15.41; H129 4.37 14.76 14.55", "the saddle": "Si81 5.09 12.31 12.81; O105 4.87 11.65 14.26; H109 4.40 10.35 14.68; P113 3.70 11.95 15.87; O114 2.73 12.77 15.09; C115 2.88 9.21 15.84; O116 3.88 10.25 15.59; H117 2.83 9.06 16.91; H118 1.92 9.53 15.43; H119 3.26 8.34 15.32; C120 2.31 12.57 18.00; O121 2.93 11.53 17.23; H122 1.83 12.08 18.84; H123 1.56 13.09 17.40; H124 3.05 13.28 18.36; C125 5.83 13.55 15.96; O126 4.91 12.63 16.60; H127 6.23 14.15 16.77; H128 6.61 13.00 15.46; H129 5.30 14.19 15.25", "the path's end": "Si81 5.13 12.37 12.77; O105 4.88 11.84 14.31; H109 3.87 9.08 14.87; P113 4.13 12.52 15.51; O114 2.69 12.75 15.26; C115 2.17 8.56 15.67; O116 3.11 9.54 15.25; H117 2.44 8.14 16.65; H118 1.20 9.05 15.76; H119 2.08 7.74 14.96; C120 3.55 11.28 17.73; O121 4.51 11.59 16.70; H122 3.90 10.37 18.19; H123 2.57 11.13 17.30; H124 3.53 12.09 18.46; C125 4.58 15.09 15.20; O126 4.92 13.84 15.85; H127 5.30 15.82 15.56; H128 4.66 15.00 14.12; H129 3.57 15.39 15.48"}, "run_times": ["search for the step's paths with the learned potential PET-MAD and D3(BJ) (129 atoms): 5,427 s on 16 vCPUs (AMD EPYC).", "first guesses at the step's saddles with the learned potential PET-MAD and D3(BJ) (129 atoms): 539 s on 16 vCPUs (AMD EPYC).", "searches for saddles and their ends with a learned potential, and not DFT, 3 runs (129 atoms): 46 to 626 s each on one shared H100.", "turning groups about their bonds, with no energies: 3 s on 4 vCPUs (AMD EPYC).", "relaxations with a learned potential, and not DFT, 2 runs (123 to 129 atoms): 44 to 54 s each on one shared H100.", "checks of the proposed structures with the learned potential PET-MAD and D3(BJ), 2 runs (129 atoms): 67 to 338 s each on 8 vCPUs (AMD EPYC).", "r²SCAN+rVV10 relaxation in our DFT code, with the learned potential PET-MAD choosing the steps, 11 runs (112 to 129 atoms): 40 to 286 s each on 16 vCPUs (AMD EPYC, Intel Xeon).", "r²SCAN+rVV10 single point in our DFT code, with a search for lower electronic states, 14 runs (112 to 129 atoms): 43 to 165 s each on 16 vCPUs (AMD EPYC, Intel Xeon, Intel Xeon 6975P-C).", "r²SCAN+rVV10 relaxation of a molecule in our DFT code, with the learned potential PET-MAD choosing the steps, 3 runs (6 to 17 atoms): 27 to 51 s each on 8 vCPUs (AMD EPYC, Intel Xeon).", "r²SCAN+rVV10 single point of a molecule in our DFT code, with a search for lower electronic states, 3 runs (6 to 17 atoms): 22 to 48 s each on 8 vCPUs (AMD EPYC, Intel Xeon).", "r²SCAN+rVV10 search for saddles and their ends in our DFT code, with the learned potential PET-MAD choosing the steps (129 atoms): 1,722 s on 16 vCPUs (AMD EPYC).", "search for the lowest product with the learned potential PET-MAD and D3(BJ) (129 atoms): 945 s on 16 vCPUs (AMD EPYC).", "rev-vdW-DF2 single point in our DFT code, with a search for lower electronic states, 2 runs (112 to 123 atoms): 34 to 80 s each on 16 vCPUs (AMD EPYC, Intel Xeon Platinum 8488C).", "RPBE single point in our DFT code, with a search for lower electronic states, 2 runs (112 to 123 atoms): 29 to 30 s each on 16 vCPUs (AMD EPYC).", "HSE06-D3(BJ) single point in our DFT code, with a search for lower electronic states (123 atoms): 235 s on 16 vCPUs (AMD EPYC).", "ωB97M-V single point in our DFT code, with a search for lower electronic states (123 atoms): 885 s on 16 vCPUs (AMD EPYC).", "rev-vdW-DF2 single point of a molecule in our DFT code, with a search for lower electronic states, 2 runs (6 to 17 atoms): 23 to 79 s each on 8 vCPUs (Intel Xeon).", "RPBE single point of a molecule in our DFT code, with a search for lower electronic states, 2 runs (6 to 17 atoms): 14 to 35 s each on 8 vCPUs (Intel Xeon).", "HSE06-D3(BJ) single point of a molecule in our DFT code, with a search for lower electronic states (17 atoms): 56 s on 16 vCPUs (Intel Xeon).", "ωB97M-V single point of a molecule in our DFT code, with a search for lower electronic states (17 atoms): 58 s on 16 vCPUs (AMD EPYC).", "HSE06-D3(BJ) single point of a molecule in our DFT code, with a search for lower electronic states (6 atoms): 24 s on 8 vCPUs (Intel Xeon).", "ωB97M-V single point of a molecule in our DFT code, with a search for lower electronic states (6 atoms): 50 s on 8 vCPUs (AMD EPYC).", "HSE06-D3(BJ) single point in our DFT code, with a search for lower electronic states (112 atoms): 18 s on one H200.", "ωB97M-V single point in our DFT code, with a search for lower electronic states (112 atoms): 29 s on one H200.", "rev-vdW-DF2 single points on 4 structures in our DFT code, with a search for lower electronic states (129 atoms): 180 s on 16 vCPUs (AMD EPYC).", "RPBE single points on 4 structures in our DFT code, with a search for lower electronic states (129 atoms): 131 s on 16 vCPUs (AMD EPYC).", "HSE06-D3(BJ) single points on 4 structures in our DFT code, with a search for lower electronic states (129 atoms): 1,208 s on 16 vCPUs (Intel Xeon 6975P-C).", "ωB97M-V single points on 4 structures in our DFT code, with a search for lower electronic states (129 atoms): 3,799 s on 16 vCPUs (Intel Xeon 6975P-C).", "r²SCAN+rVV10 force constants by finite differences in our DFT code, 5 runs (112 to 129 atoms): 117 to 3,613 s each on 16 vCPUs (AMD EPYC, Intel Xeon).", "r²SCAN+rVV10 force constants by finite differences in our DFT code, 2 runs (6 to 17 atoms): 142 to 1,158 s each on 8 vCPUs (Intel Xeon).", "single points of a molecule or a capped cluster in HSE06-D3(BJ), ωB97M-V, r²SCAN+rVV10, in a triple-zeta basis, in our DFT code, 7 runs (6 to 23 atoms): 5 to 21 s each on 8 vCPUs (AMD EPYC).", "CCSD(T) of a molecule or a capped cluster in a triple-zeta basis, with MP2 in a quadruple-zeta one, in our DFT code, 2 runs (6 atoms): 7 to 11 s each on 8 vCPUs (AMD EPYC).", "CCSD(T) of a molecule or a capped cluster in a triple-zeta basis, with MP2 in a quadruple-zeta one, in our DFT code, 2 runs (17 atoms): 54 to 85 s each on 16 vCPUs (AMD EPYC, Intel Xeon 6975P-C).", "CCSD(T) of a molecule or a capped cluster in a triple-zeta basis, with MP2 in a quadruple-zeta one, in our DFT code, 3 runs (23 atoms): 49 to 189 s each on 32 vCPUs (AMD EPYC, Intel Xeon)."]}